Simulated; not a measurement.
{"series": "Permittivity and gap: anatase TiO₂ with n times 1 Ba for Ti and 2 Ta for Ti, in the lowest arrangement found, stress-free", "what_changes": "the share", "about": "These values are gathered from the members' own records, and the series may have further members that aren't given here. A pair of members is compared in the methods that have both. The methods disagree on it if two put it in opposite orders, each by more than any stated margin, and it's otherwise too close to tell if one is within that margin. Signs are counted likewise. A percentage is null where the mean size is within the margin. Agreement between methods doesn't show that they're right.", "quantities": [{"quantity": "1000 over the mean static permittivity", "methods_and_checks": [{"for": ["n = 0"], "about": "DFT in VASP at 0 K, in small ordered cells, from structures that the learned potential PET-MAD proposed. Each functional has its own relaxations. A ferroelectric cell's permittivity is that of one frozen domain. So a dopant or strain that makes it more polar can lower it here, and yet raise it at room temperature, by bringing the Curie point nearer. No such permittivity has a check against measurements. Of the checks against measurements that bear on such cells, r²SCAN+rVV10 passed 1 and missed 2, as the members' records say."}, {"for": ["n = 1 in 16 formula units, Ti₁₃BaTa₂O₃₂", "n = 1 in 8 formula units, Ti₅BaTa₂O₁₆"], "about": "DFT in VASP at 0 K, in small ordered cells, from structures that the learned potential PET-MAD proposed. Each functional has its own relaxations. A ferroelectric cell's permittivity is that of one frozen domain. So a dopant or strain that makes it more polar can lower it here, and yet raise it at room temperature, by bringing the Curie point nearer. No such permittivity has a check against measurements. Of the checks against measurements that bear on such cells, r²SCAN+rVV10 passed 1 and missed 3, as the members' records say. It missed the check of changes with doping and alloying. A doped cell is one arrangement in one shape of cell, either of which can decide the sign of a change."}], "members": [{"member": "n = 0", "r²SCAN+rVV10": 21.0, "PBEsol": 19.3, "LDA": 22.4}, {"member": "n = 1 in 16 formula units, Ti₁₃BaTa₂O₃₂", "note": "By formal charges, its ions' shifts give a polarisation in µC/cm² of 4.5 in r²SCAN+rVV10, 4.2 in PBEsol and 4.2 in the LDA. Its own record lists a doubt.", "r²SCAN+rVV10": 29.2, "PBEsol": 26.5, "LDA": 30.4}, {"member": "n = 1 in 8 formula units, Ti₅BaTa₂O₁₆", "note": "By formal charges, its ions' shifts give a polarisation in µC/cm² of 5.8 in r²SCAN+rVV10, 5.6 in PBEsol and 6.1 in the LDA.", "r²SCAN+rVV10": 32.5, "PBEsol": 29.8, "LDA": 32.4}], "agreement": {"margin": 0.4, "all methods": {"on_each_member's_sign": {"agree": 3, "disagree": 0}, "on_each_pair's_order": {"agree": 3, "disagree": 0}}, "PBEsol against r²SCAN+rVV10": {"on_each_member's_sign": {"agree": 3, "disagree": 0}, "on_each_pair's_order": {"agree": 3, "disagree": 0}, "mean_difference": -2.37, "mean_absolute_difference_as_percent_of_the_mean_size": 8.6, "mean_absolute_difference_in_changes_between_members_as_percent_of_their_mean_size": 8.7}, "LDA against r²SCAN+rVV10": {"on_each_member's_sign": {"agree": 3, "disagree": 0}, "on_each_pair's_order": {"agree": 3, "disagree": 0}, "mean_difference": 0.833, "mean_absolute_difference_as_percent_of_the_mean_size": 3.3, "mean_absolute_difference_in_changes_between_members_as_percent_of_their_mean_size": 13.0}}}, {"quantity": "the permittivity between fields of ±1 MV/cm along the most polarisable axis", "methods_and_checks": [{"for": ["n = 0"], "about": "DFT in VASP at 0 K, in small ordered cells, from structures that the learned potential PET-MAD proposed. Each functional has its own relaxations. Of the checks against measurements that bear on such cells, r²SCAN+rVV10 passed none and missed 1, as the members' records say."}, {"for": ["n = 1 in 16 formula units, Ti₁₃BaTa₂O₃₂", "n = 1 in 8 formula units, Ti₅BaTa₂O₁₆"], "about": "DFT in VASP at 0 K, in small ordered cells, from structures that the learned potential PET-MAD proposed. Each functional has its own relaxations. Of the checks against measurements that bear on such cells, r²SCAN+rVV10 passed none and missed 1, as the members' records say. A doped cell is one arrangement in one shape of cell, either of which can decide the sign of a change."}], "members": [{"member": "n = 0", "r²SCAN+rVV10": 57.3, "PBEsol": 62.6, "LDA": 53.1}, {"member": "n = 1 in 16 formula units, Ti₁₃BaTa₂O₃₂", "note": "Its own record lists a doubt.", "r²SCAN+rVV10": 43.5, "PBEsol": 49.4, "LDA": 41.2}, {"member": "n = 1 in 8 formula units, Ti₅BaTa₂O₁₆", "r²SCAN+rVV10": 35.5, "PBEsol": 39.3, "LDA": 35.8}], "agreement": {"margin": 1.6, "all methods": {"on_each_member's_sign": {"agree": 3, "disagree": 0}, "on_each_pair's_order": {"agree": 3, "disagree": 0}}, "PBEsol against r²SCAN+rVV10": {"on_each_member's_sign": {"agree": 3, "disagree": 0}, "on_each_pair's_order": {"agree": 3, "disagree": 0}, "mean_difference": 5.0, "mean_absolute_difference_as_percent_of_the_mean_size": 11.0, "mean_absolute_difference_in_changes_between_members_as_percent_of_their_mean_size": 9.6}, "LDA against r²SCAN+rVV10": {"on_each_member's_sign": {"agree": 3, "disagree": 0}, "on_each_pair's_order": {"agree": 3, "disagree": 0}, "mean_difference": -2.07, "mean_absolute_difference_as_percent_of_the_mean_size": 5.0, "mean_absolute_difference_in_changes_between_members_as_percent_of_their_mean_size": 20.6}}}, {"quantity": "the gap, in eV", "methods_and_checks": [{"for": ["n = 0"], "about": "DFT in VASP at 0 K, in small ordered cells, from structures that the learned potential PET-MAD proposed. Each functional has its own relaxations, but for the hybrids and any G₀W₀, which are on the r²SCAN+rVV10 structures. Of the checks against measurements that bear on such cells, HSE06 passed 1 and missed none, as the members' records say."}, {"for": ["n = 1 in 16 formula units, Ti₁₃BaTa₂O₃₂", "n = 1 in 8 formula units, Ti₅BaTa₂O₁₆"], "about": "DFT in VASP at 0 K, in small ordered cells, from structures that the learned potential PET-MAD proposed. Each functional has its own relaxations, but for the hybrids and any G₀W₀, which are on the r²SCAN+rVV10 structures. Of the checks against measurements that bear on such cells, HSE06 passed 1 and missed none, as the members' records say. A doped cell is one arrangement in one shape of cell, either of which can decide the sign of a change."}], "members": [{"member": "n = 0", "r²SCAN+rVV10": 2.55, "PBEsol": 2.14, "LDA": 2.11, "HSE06": 3.69, "dielectric-dependent hybrid": 3.5, "G₀W₀": 3.91}, {"member": "n = 1 in 16 formula units, Ti₁₃BaTa₂O₃₂", "note": "Its own record lists a doubt.", "r²SCAN+rVV10": 2.14, "PBEsol": 1.77, "LDA": 1.7, "HSE06": 3.27, "dielectric-dependent hybrid": 3.29}, {"member": "n = 1 in 8 formula units, Ti₅BaTa₂O₁₆", "r²SCAN+rVV10": 2.29, "PBEsol": 1.91, "LDA": 1.83, "HSE06": 3.43, "dielectric-dependent hybrid": 3.6}], "agreement": {"margin": 0.02, "all methods": {"on_each_member's_sign": {"agree": 3, "disagree": 0}, "on_each_pair's_order": {"agree": 2, "disagree": 1}}, "PBEsol against r²SCAN+rVV10": {"on_each_member's_sign": {"agree": 3, "disagree": 0}, "on_each_pair's_order": {"agree": 3, "disagree": 0}, "mean_difference": -0.387, "mean_absolute_difference_as_percent_of_the_mean_size": 16.6, "mean_absolute_difference_in_changes_between_members_as_percent_of_their_mean_size": 9.8}, "LDA against r²SCAN+rVV10": {"on_each_member's_sign": {"agree": 3, "disagree": 0}, "on_each_pair's_order": {"agree": 3, "disagree": 0}, "mean_difference": -0.447, "mean_absolute_difference_as_percent_of_the_mean_size": 19.2, "mean_absolute_difference_in_changes_between_members_as_percent_of_their_mean_size": 4.9}, "HSE06 against r²SCAN+rVV10": {"on_each_member's_sign": {"agree": 3, "disagree": 0}, "on_each_pair's_order": {"agree": 3, "disagree": 0}, "mean_difference": 1.14, "mean_absolute_difference_as_percent_of_the_mean_size": 48.9, "mean_absolute_difference_in_changes_between_members_as_percent_of_their_mean_size": 2.4}, "dielectric-dependent hybrid against r²SCAN+rVV10": {"on_each_member's_sign": {"agree": 3, "disagree": 0}, "on_each_pair's_order": {"agree": 2, "disagree": 1}, "mean_difference": 1.14, "mean_absolute_difference_as_percent_of_the_mean_size": 48.9, "mean_absolute_difference_in_changes_between_members_as_percent_of_their_mean_size": 87.8}}}]}